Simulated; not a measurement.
{"formula": "Hf5Ga", "space_group": "Cmmm", "property": "plasma frequency and Fermi velocity", "method": {"name": "r²SCAN", "program": "The DFT code and BoltzTraP2 26.3.1", "known_error": "In our tests on 28 metals, its plasma frequencies missed the measured ones by 13% in the median and were mostly too high, most of all in the magnets Fe and FeSn, at 1.7 and 2.6 times the measured."}, "notes": ["BoltzTraP2 interpolated the bands from 688 irreducible k-points. The sums over the Fermi surface are at 300 K, without spin–orbit coupling. The plasma frequency is Drude's, unscreened. All electrons are taken to have one mean free path λ, which isn't calculated. Correlations that make electrons heavier are left out."], "structure": {"cell": {"a": 4.349, "b": 13.277, "c": 4.311}, "sites": [["Hf", "2a", 0, 0, 0], ["Hf", "4i", 0, 0.3367, 0], ["Hf", "4j", 0, 0.1645, 0.5], ["Ga", "2c", 0.5, 0, 0.5]], "relaxed_in": "r²SCAN", "starting_structure": "a calculated one from the Alexandria database"}, "values": {"plasma_frequency_eV": 3.24, "rms_fermi_velocity_1e5_m_per_s": 2.9, "resistivity_times_mean_free_path_1e-16_ohm_m2": 14.5, "lowest_plasma_frequency_eV": 3.1, "highest_plasma_frequency_eV": 3.4, "resistivity_times_mean_free_path_along_best_axis_1e-16_ohm_m2": 12.4, "resistivity_times_mean_free_path_along_worst_axis_1e-16_ohm_m2": 17.3}, "ground_state": {"method": "r²SCAN", "program": "dft", "energy_above_hull_meV_per_atom": 96, "magnetic_order": "none"}, "notes_on_the_results": {"notes": ["The plasma frequency is 3.40 eV along c, 3.23 along a and 3.10 along b, with a root mean square of 3.24. On their own k-mesh, these sums have 0.99 states per eV and atom at the Fermi level.", "The resistivity times λ is 12.4 × 10⁻¹⁶ Ω m² along c, 14.7 along a and 17.3 along b, with a harmonic mean of 14.5."]}, "run_times": {"this_property": ["r²SCAN single point with band energies (6 atoms, 324 k-points, bands at 116 k-points): 26 s on 4 vCPUs (Intel Xeon).", "r²SCAN single point with band energies, 4 runs (6 atoms, 324 k-points): from 17 s (bands at 285 k-points) to 22 s (bands at 688 k-points) on 16 vCPUs (Intel Xeon), summing to 77 s.", "BoltzTraP2, band interpolation and Boltzmann transport, 3 runs (6 atoms, 5 bands): from 4 s (116 irreducible k-points) to 6 s (688 irreducible k-points) on 4 vCPUs (AMD EPYC), summing to 15 s.", "Together these used 23 vCPU-minutes."]}}